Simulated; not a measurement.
{"material": "amorphous SiO₂/largely crystalline HfO₂ with an oxide layer of 50% Be and 50% P", "family": "dipole layers between amorphous silica and largely crystalline hafnia", "design": {"dopant": "Be", "codopant": "P", "share": 50}, "added_cations_1e14_per_cm2": {"Be": 3.63, "P": 3.63}, "method": "Learned potentials made this structure. NEP89 quenched the two films, and PET-MAD relaxed them, and then, with every mass set to 25 u, melted the middle of the stack at 5000 K, held it at 3200 K for 4.5 ps, cooled it to 1400 K in 9 ps and then to 100 K, and relaxed it. r²SCAN at 500 eV (PAW, Γ point, dipole correction) then relaxed it for up to 12 steps, towards 0.12 eV/Å. Atoms tagged 0 stayed where the potentials put them, and those tagged 2 moved as one body. The undoped stacks' and crystalline oxides' values were calculated beforehand in the DFT code, with the same PAW files. A threshold shift is the vacuum step of a blank, which is the same stack with a layer of HfO₂, less this stack's. In trials with P alone, no chain of bonds joined the silica to the hafnia in 3 of 16 cells. The shift of such a cell is that of two separate faces with the oxide between them, and not of a bonded gate stack.", "check_against_measurements": "This method missed its check: for six elements, differences between mean shifts were 0.32 V off, where 0.25 was allowed and predicting no change gives 0.44. That supports a large change's direction, and not its size. The other quantities are unchecked. No measured shift was compared for Be. No measured shift was compared for P.", "limits": "There is no silicon channel, gate metal or fixed charge, and the layer was put at the interface by hand. The potentials have no explicit long-range electrostatics. PET-MAD's energies favour large dipoles more than r²SCAN's do, so it probably exaggerates differences between layers. The slab's free faces can set its gap. The melt's height is fixed by an assumed volume for each oxide, which the added thickness mostly repeats.", "note": "This is one small glass. Its step scatters from glass to glass by 0.6 to 1.2 V, depending on the layer, so only the mean of many is a prediction. A state's shares are as the DFT code divides it among the atoms, and another division would give other shares.", "zero_of_the_shifts": "The blank only adds HfO₂ to HfO₂, which should shift nothing, yet its vacuum step lies 0.26 ± 0.05 V from that of the stack with no layer, for an unknown cause. So the zero of these shifts is unsure by about that much, and those from the blank were mostly more negative than the measured ones. This layer's mean shift is negative from the blank and positive from the stack with no layer, so the calculation doesn't show which way it moves a threshold.", "threshold_shift_of_all_cells_V": {"mean": -0.254, "standard_error": 0.106, "cells": 126, "mean_from_the_stack_with_no_layer": 0.026}, "r2SCAN": {"vacuum_step_hafnia_less_silica_eV": -1.955, "slab_gap_eV": 3.925, "highest_filled_state_shares": {"O": 0.95, "Si": 0.04, "Hf": 0.0, "P": 0.0, "Be": 0.02}, "lowest_empty_state_shares": {"O": 0.39, "Si": 0.0, "Hf": 0.61, "P": 0.0, "Be": 0.0}, "threshold_shift_V": 0.125, "largest_force_left_eV_per_angstrom": 0.067, "dopants": {"Be": {"effective_coordination_number": 2.86, "oxygen_bond_angstrom": 1.557, "share_of_its_oxygens_on_Si": 0.46, "share_of_its_oxygens_on_Hf": 0.46}, "P": {"effective_coordination_number": 3.97, "oxygen_bond_angstrom": 1.535, "share_of_its_oxygens_on_Si": 0.31, "share_of_its_oxygens_on_Hf": 0.62}}, "Si_O_Si_bridges": 44, "oxygens_on_one_Si": 9, "O_O_bonds": 0}, "structure_from_the_learned_potentials": {"cell_angstrom": [10.5, 10.5, 29.0], "elements": "O O Si O O Si O O O O Si Si O Si O O Si Si Si O Si O O O Si Si O O O O Si Si O O O O Si O O O O O Si O Si Si O Si O O O O Si O O O O O O O O Si O Si Si Si O O Si O O O O O Hf O O O O O O Hf Hf Hf Hf O Hf Hf O O O O O O O Hf O Hf O O O O O O Hf O Hf Hf O O Hf O Hf O O O O O Hf Hf Hf O O Hf O O O Hf O O O Hf Hf O O Hf O O O O Hf Hf O O O P O O P O O O Be O O Be O O P O Be P O O O Be", "tags": "1001110011011110011100101001010001101000000101000011000101100111111101012112212121111221111122222121122112221122212211111111222211122122121122221111111111111111111111", "positions_angstrom": [[1.082, 5.189, 12.176], [4.109, 6.675, 7.484], [1.584, 4.051, 8.007], [0.407, 1.121, 14.006], [7.061, 5.376, 11.299], [1.564, 3.911, 11.196], [2.352, 7.379, 5.73], [8.678, 5.124, 7.624], [3.501, 1.866, 10.159], [8.847, 3.43, 9.735], [1.629, 8.667, 6.451], [7.938, 6.25, 12.275], [9.61, 9.784, 12.195], [1.903, 8.659, 9.648], [6.792, 10.349, 12.17], [1.655, 8.47, 8.077], [7.398, 9.168, 8.54], [3.094, 8.923, 13.503], [8.315, 0.204, 11.301], [4.891, 1.777, 12.538], [3.836, 0.393, 6.309], [2.869, 3.189, 7.539], [3.355, 7.516, 12.756], [0.127, 3.354, 7.843], [4.154, 7.32, 11.342], [7.943, 5.652, 6.26], [7.91, 9.407, 5.44], [0.513, 8.312, 10.448], [6.96, 10.434, 7.62], [3.087, 7.709, 10.169], [5.672, 6.67, 7.903], [6.789, 10.482, 5.999], [5.194, 10.15, 5.759], [2.352, 10.185, 9.831], [1.731, 9.584, 13.024], [5.534, 3.272, 6.665], [10.038, 8.248, 11.703], [0.074, 8.82, 5.963], [6.182, 8.06, 8.599], [6.534, 6.389, 6.572], [7.602, 4.289, 5.388], [2.514, 9.981, 6.057], [3.943, 3.288, 6.309], [5.041, 10.265, 10.152], [9.007, 8.393, 6.166], [5.579, 0.463, 13.179], [3.984, 0.674, 7.914], [2.973, 6.073, 6.478], [8.116, 2.613, 7.29], [3.692, 1.853, 5.555], [0.374, 2.807, 11.308], [1.716, 4.346, 9.642], [9.042, 3.619, 8.138], [3.614, 4.779, 5.655], [7.008, 1.477, 5.354], [4.425, 5.745, 11.09], [8.846, 6.849, 5.613], [2.946, 3.499, 11.924], [7.152, 6.704, 13.626], [8.65, 8.45, 7.764], [5.913, 5.393, 8.872], [3.776, 0.424, 9.5], [9.412, 0.796, 10.09], [9.438, 2.294, 10.746], [4.219, 2.64, 11.357], [5.718, 5.029, 10.454], [8.592, 6.211, 15.625], [5.433, 3.47, 10.674], [7.038, 2.917, 6.124], [7.614, 9.595, 10.122], [1.665, 5.462, 7.229], [8.39, 1.787, 11.917], [0.426, 6.067, 23.639], [4.387, 9.857, 13.322], [7.996, 4.26, 19.453], [8.066, 7.808, 21.63], [5.345, 0.813, 21.825], [7.742, 8.502, 15.225], [8.11, 2.556, 23.585], [3.871, 9.566, 20.025], [0.42, 2.567, 23.644], [5.289, 5.946, 17.731], [2.599, 7.639, 19.607], [10.435, 9.652, 18.031], [5.122, 2.641, 18.459], [0.418, 9.57, 23.646], [6.818, 4.308, 23.212], [8.165, 7.827, 19.506], [6.81, 6.834, 18.601], [3.713, 0.952, 18.026], [8.604, 0.067, 17.711], [6.261, 1.01, 17.774], [8.066, 4.306, 21.627], [8.11, 9.553, 23.591], [5.345, 4.313, 21.822], [1.568, 7.818, 23.216], [0.095, 0.815, 21.828], [2.425, 0.935, 19.556], [2.816, 7.824, 21.63], [4.044, 2.387, 20.063], [9.275, 9.634, 19.961], [8.066, 0.805, 21.632], [5.345, 7.816, 21.824], [0.191, 7.368, 12.952], [5.011, 9.85, 18.326], [0.093, 7.818, 21.83], [4.23, 2.563, 22.111], [6.816, 7.808, 23.215], [6.408, 4.316, 18.15], [5.802, 9.086, 16.773], [1.566, 0.818, 23.22], [8.115, 6.052, 23.585], [9.481, 2.562, 22.114], [9.578, 7.697, 17.969], [5.669, 2.561, 23.639], [2.861, 9.569, 23.59], [5.576, 8.019, 11.361], [9.288, 2.645, 19.708], [10.23, 6.047, 16.78], [0.24, 3.024, 18.124], [7.188, 10.342, 16.062], [0.685, 1.048, 18.511], [4.272, 6.499, 19.436], [7.779, 0.73, 19.454], [2.816, 4.316, 21.626], [2.866, 6.068, 23.58], [2.864, 2.571, 23.588], [9.483, 6.062, 22.113], [6.758, 2.51, 19.768], [8.651, 7.452, 11.451], [1.657, 3.116, 19.536], [9.479, 9.565, 22.117], [6.815, 0.808, 23.217], [6.663, 9.553, 19.553], [5.672, 6.061, 23.636], [4.233, 6.064, 22.108], [8.948, 6.021, 20.082], [0.095, 4.312, 21.828], [1.639, 5.947, 19.796], [1.466, 9.335, 19.31], [1.571, 4.315, 23.214], [4.229, 9.565, 22.115], [5.668, 9.561, 23.643], [2.816, 0.822, 21.633], [9.212, 5.334, 12.847], [7.373, 7.02, 15.157], [4.006, 4.156, 17.558], [3.029, 8.481, 15.135], [0.149, 5.824, 13.228], [1.247, 4.665, 17.171], [6.137, 0.723, 14.652], [3.37, 8.413, 17.632], [1.958, 4.489, 20.224], [0.06, 2.278, 16.217], [1.252, 7.573, 16.696], [6.029, 9.408, 10.93], [0.331, 10.257, 16.12], [3.366, 6.274, 16.451], [10.264, 1.016, 15.389], [9.307, 4.552, 17.87], [2.747, 4.853, 17.04], [2.75, 7.703, 16.409], [8.764, 0.848, 15.185], [6.129, 6.522, 15.874], [0.49, 5.589, 14.666], [0.516, 10.447, 13.065]]}, "structure_after_r2SCAN": {"cell_angstrom": [10.5, 10.5, 29.0], "elements": "O O Si O O Si O O O O Si Si O Si O O Si Si Si O Si O O O Si Si O O O O Si Si O O O O Si O O O O O Si O Si Si O Si O O O O Si O O O O O O O O Si O Si Si Si O O Si O O O O O Hf O O O O O O Hf Hf Hf Hf O Hf Hf O O O O O O O Hf O Hf O O O O O O Hf O Hf Hf O O Hf O Hf O O O O O Hf Hf Hf O O Hf O O O Hf O O O Hf Hf O O Hf O O O O Hf Hf O O O P O O P O O O Be O O Be O O P O Be P O O O Be", "tags": "1001110011011110011100101001010001101000000101000011000101100111111101012112212121111221111122222121122112221122212211111111222211122122121122221111111111111111111111", "positions_angstrom": [[1.067, 5.268, 12.111], [4.109, 6.675, 7.484], [1.584, 4.051, 8.007], [0.502, 1.176, 13.74], [7.061, 5.324, 11.261], [1.532, 3.957, 11.168], [2.352, 7.379, 5.73], [8.678, 5.124, 7.624], [3.403, 1.897, 10.111], [8.821, 3.476, 9.731], [1.629, 8.667, 6.451], [7.906, 6.272, 12.187], [9.605, 9.808, 12.106], [1.901, 8.66, 9.637], [6.78, 10.397, 12.125], [1.655, 8.47, 8.077], [7.398, 9.168, 8.54], [3.126, 8.985, 13.406], [8.308, 0.25, 11.263], [4.802, 1.811, 12.456], [3.836, 0.393, 6.309], [2.869, 3.189, 7.539], [3.423, 7.542, 12.754], [0.127, 3.354, 7.843], [4.18, 7.336, 11.321], [7.943, 5.652, 6.26], [7.91, 9.407, 5.44], [0.486, 8.303, 10.378], [6.96, 10.434, 7.62], [3.081, 7.719, 10.179], [5.672, 6.67, 7.903], [6.789, 10.482, 5.999], [5.194, 10.15, 5.759], [2.324, 10.191, 9.823], [1.798, 9.614, 12.808], [5.534, 3.272, 6.665], [9.986, 8.275, 11.603], [0.074, 8.82, 5.963], [6.182, 8.06, 8.599], [6.534, 6.389, 6.572], [7.602, 4.289, 5.388], [2.514, 9.981, 6.057], [3.943, 3.288, 6.309], [4.994, 10.317, 10.182], [9.007, 8.393, 6.166], [5.568, 0.556, 13.094], [3.984, 0.674, 7.914], [2.973, 6.073, 6.478], [8.116, 2.613, 7.29], [3.692, 1.853, 5.555], [0.342, 2.867, 11.296], [1.713, 4.386, 9.625], [9.042, 3.619, 8.138], [3.614, 4.779, 5.655], [7.008, 1.477, 5.354], [4.44, 5.759, 11.093], [8.846, 6.849, 5.613], [2.91, 3.552, 11.897], [7.094, 6.748, 13.507], [8.65, 8.45, 7.764], [5.913, 5.393, 8.872], [3.734, 0.448, 9.492], [9.406, 0.851, 10.055], [9.413, 2.339, 10.731], [4.146, 2.678, 11.285], [5.702, 5.018, 10.432], [8.51, 6.21, 15.495], [5.376, 3.466, 10.595], [7.038, 2.917, 6.124], [7.607, 9.635, 10.1], [1.665, 5.462, 7.229], [8.369, 1.825, 11.891], [0.349, 6.136, 23.302], [4.436, 9.905, 13.325], [7.959, 4.282, 19.167], [7.989, 7.877, 21.293], [5.269, 0.882, 21.488], [7.74, 8.526, 15.104], [8.034, 2.625, 23.247], [3.819, 9.649, 19.69], [0.344, 2.636, 23.307], [5.111, 6.074, 17.563], [2.474, 7.603, 19.313], [10.425, 9.659, 17.708], [5.097, 2.704, 18.135], [0.342, 9.638, 23.308], [6.741, 4.376, 22.874], [8.032, 7.952, 19.177], [6.418, 7.331, 18.316], [3.753, 0.965, 17.697], [8.631, 0.156, 17.383], [6.302, 1.08, 17.498], [7.989, 4.374, 21.289], [8.033, 9.622, 23.253], [5.268, 4.382, 21.484], [1.491, 7.887, 22.879], [0.019, 0.884, 21.491], [2.449, 0.934, 19.213], [2.739, 7.893, 21.292], [4.012, 2.439, 19.716], [9.242, 9.681, 19.624], [7.989, 0.873, 21.295], [5.268, 7.885, 21.486], [0.14, 7.438, 12.878], [5.057, 9.867, 18.031], [0.016, 7.886, 21.492], [4.153, 2.632, 21.774], [6.74, 7.877, 22.877], [6.316, 4.555, 18.019], [5.651, 9.311, 16.317], [1.489, 0.886, 22.882], [8.038, 6.121, 23.248], [9.404, 2.631, 21.776], [9.464, 7.748, 17.668], [5.592, 2.63, 23.302], [2.785, 9.638, 23.252], [5.597, 8.042, 11.31], [9.252, 2.636, 19.422], [10.185, 6.056, 16.593], [0.221, 3.011, 17.82], [7.199, 10.441, 15.799], [0.704, 1.048, 18.19], [4.121, 6.357, 19.413], [7.792, 0.851, 19.124], [2.74, 4.384, 21.288], [2.79, 6.137, 23.243], [2.787, 2.64, 23.25], [9.406, 6.13, 21.775], [6.717, 2.59, 19.448], [8.616, 7.46, 11.346], [1.618, 3.137, 19.234], [9.402, 9.633, 21.779], [6.738, 0.877, 22.879], [6.656, 9.714, 19.308], [5.596, 6.13, 23.298], [4.157, 6.133, 21.77], [8.733, 6.11, 19.718], [0.018, 4.381, 21.49], [1.446, 5.958, 19.452], [1.46, 9.335, 18.964], [1.494, 4.384, 22.877], [4.152, 9.634, 21.777], [5.591, 9.63, 23.305], [2.739, 0.891, 21.295], [9.192, 5.383, 12.781], [7.317, 7.063, 15.034], [3.958, 4.169, 17.23], [2.91, 8.584, 15.035], [0.116, 5.9, 13.135], [1.214, 4.627, 16.885], [6.167, 0.985, 14.503], [3.562, 8.134, 17.435], [1.905, 4.525, 19.882], [-0.059, 2.258, 15.928], [1.274, 7.599, 16.678], [6.011, 9.452, 10.909], [0.356, 10.251, 15.806], [3.26, 6.21, 16.026], [10.269, 0.999, 15.067], [9.272, 4.535, 17.605], [2.701, 4.794, 16.64], [2.734, 7.646, 16.202], [8.806, 0.735, 14.762], [6.054, 6.598, 15.733], [0.47, 5.685, 14.574], [0.589, 10.476, 12.833]]}, "run_times": ["melt and quench of 2 cells with the learned potential PET-MAD, 64 runs (166 atoms): 2,256 to 5,092 s each on 4 vCPUs (AMD EPYC, Intel Xeon).", "r²SCAN relaxation, 126 runs (166 atoms): 120 to 810 s each on 16 vCPUs (AMD EPYC, Intel Xeon).", "HSE06 single point, 4 runs (166 atoms): 592 to 668 s each on 16 vCPUs (AMD EPYC, Intel Xeon)."]}